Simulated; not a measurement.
{"formula": "Mg2CdO3", "space_group": "Cc", "property": "elastic stiffness", "method": {"name": "r²SCAN, from the stresses under strains of about 1% with the atoms relaxed, at 0 K", "program": "dft", "known_error": "In our tests of r²SCAN on semiconductors and insulators without moments, the bulk modulus was typically 6% from the measured one (167 crystals), and the shear modulus 4%, mostly too high (57)."}, "notes": ["The constants are the independent ones, in Voigt's notation, with x along a and y in the plane of a and b.", "The first three moduli are a polycrystal's, as Hill's means of Reuss's and Voigt's bounds, and they give the sound speeds and the Debye temperature. The hydrostatic bulk modulus is a single crystal's, in the limit of zero pressure. The minimum conductivity is Cahill's estimate of what vibrations alone would carry in the same solid fully disordered, at high temperature, and isn't the crystal's.", "An elastically stable crystal can still have unstable vibrations.", "The remaining notes are on the crystal's structure and ground state.", "The gap of an oxide of Zn, Cd, In or tetravalent Sn in r²SCAN is often half the real one."], "caution": "Some of these results are doubtful; see the notes after them.", "structure": {"cell": {"a": 5.773, "b": 10.069, "c": 5.73, "beta": 108.78}, "sites": [["Mg", "4a", 0, 0.0827, 0], ["Mg", "4a", 0.0006, 0.2448, 0.4994], ["Cd", "4a", 0.0028, 0.4135, 0.0071], ["O", "4a", 0.3568, 0.0992, 0.1043], ["O", "4a", 0.362, 0.2666, 0.6335], ["O", "4a", 0.4041, 0.4187, 0.1359]], "relaxed_in": "r²SCAN", "starting_structure": "a calculated one from the Alexandria database"}, "values": {"bulk_modulus_GPa": 118, "shear_modulus_GPa": 37.9, "young_modulus_GPa": 103, "poisson_ratio": 0.35, "elastically_stable": true, "elastic_constants_GPa": {"C11": 191, "C12": 94.3, "C13": 72.3, "C22": 190, "C23": 76.0, "C33": 196, "C44": 33.9, "C55": 31.5, "C66": 48.3, "C15": 24.1, "C25": -19.7, "C35": 0.5, "C46": -21.3}, "density_g_per_cm3": 4.4, "hydrostatic_bulk_modulus_GPa": 118, "bulk_modulus_bounds_GPa": [118, 118], "shear_modulus_bounds_GPa": [30.8, 45.0], "universal_anisotropy_index": 2.3, "bulk_over_shear_modulus": 3.11, "young_moduli_along_x_y_z_GPa": [101, 103, 157], "linear_compressibilities_along_x_y_z_per_TPa": [2.94, 2.5, 3.06], "longitudinal_sound_speed_km_per_s": 6.18, "transverse_sound_speed_km_per_s": 2.93, "mean_sound_speed_km_per_s": 3.3, "debye_temperature_K": 416, "minimum_lattice_thermal_conductivity_W_per_m_K": 1.2}, "ground_state": {"method": "r²SCAN", "program": "dft", "energy_above_hull_meV_per_atom": 126, "magnetic_order": "none"}, "notes_on_the_results": {"notes": ["The crystal is so anisotropic that its polycrystal's shear modulus, and what follows from that, is only a rough guide.", "The remaining notes are on the crystal's structure and ground state.", "Another structure of this formula, one from OQMD in space group P-3m1, lies 72 meV per atom below the crystal."]}, "run_times": {"this_property": ["r²SCAN relaxation in a fixed cell for the elastic constants, 8 runs (12 atoms, 5×5×5 k-mesh, 4 steps): 15 to 30 s each on 16 vCPUs (AMD EPYC), summing to 2.7 min."]}}